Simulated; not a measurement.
{"formula": "SrNb2O6", "space_group": "P2_1/c", "property": "point defect", "of": {"defect": "N on O's site", "site": ["O", "4e", 0.4491, 0.6421, 0.7129]}, "method": {"name": "HSE06 supercell at one k-point, with the atoms held where r²SCAN left them after a search in PBEsol, and corrected for its size", "program": "VASP 6.6.1, with our DFT code for the band gap and the permittivities, and pydefect 0.10.1 for the correction", "known_error": "Only two deep acceptors' levels were checked, which were 0.06 and 0.13 eV deeper than measured."}, "notes": ["In such a compound of Nb, HSE06's gap may be too wide as well as too narrow, and the levels' depths err with it.", "The remaining notes are on the crystal's structure and ground state.", "In a wide-gap oxide of Ti, V, Nb, Ta, Mo or W, the gap in r²SCAN is typically 0 to 15% below the measured edge of absorption, by our tests."], "caution": "Some of these results are doubtful; see the notes after them.", "structure": {"cell": {"a": 7.717, "b": 5.601, "c": 11.046, "beta": 90.32}, "sites": [["Sr", "4e", 0.2499, 0.0352, 0.0391], ["Nb", "4e", 0.0122, 0.5258, 0.144], ["Nb", "4e", 0.4765, 0.0336, 0.3573], ["O", "4e", 0.0336, 0.7187, 0.9743], ["O", "4e", 0.0483, 0.6373, 0.712], ["O", "4e", 0.2486, 0.1408, 0.3711], ["O", "4e", 0.2508, 0.0328, 0.6462], ["O", "4e", 0.4491, 0.6421, 0.7129], ["O", "4e", 0.4668, 0.7195, 0.9743]], "relaxed_in": "r²SCAN", "starting_structure": "a measured one from the Crystallography Open Database"}, "values": {"host_band_gap_eV": 4.53, "stable_charges": null, "transition_levels": [{"charges": "+3/+2", "above_valence_band_eV": 1.9, "below_conduction_band_eV": 2.63}, {"charges": "+2/-1", "above_valence_band_eV": null, "below_conduction_band_eV": null}]}, "ground_state": {"method": "r²SCAN", "program": "our DFT code", "energy_above_hull_meV_per_atom": 0, "magnetic_order": "none"}, "notes_on_the_results": {"notes": ["Charges from +3 to −1 were calculated, in a supercell of 72 atoms whose images lie 9.5 Å apart. There, at one mean-value k-point, away from Γ, VASP relaxed 16 defect structures with PBEsol, and then, with r²SCAN, the best at each charge that the defect held. A relaxation stops, often at its first step in the second functional, once it is predicted to gain under 4 meV more in the first or 8 meV in the second, and that gain is counted. One that runs out of steps may have up to 50 meV left. The size correction (after Kumagai and Oba) uses a static permittivity of 16 to 51 by axis. Of three sites it is on the one that is lowest at a charge of −1, by 0.10 and 0.17 eV in PBEsol. Its other charges were started only there, and on another site its levels may differ. Of the six sites that O has, only three were calculated.", "VASP then ran HSE06 on five of the defect's structures and on the perfect cell, with the atoms held. Those are the states that were stable in r²SCAN or might become so, and the hybrid hasn't tested any other charge. The valence-band top is the perfect cell's highest level, moved by r²SCAN's step from its k-point to the true top, and the gap of 4.5 eV is HSE06's by our DFT code.", "The study in r²SCAN has these doubts. The closed shell at a charge of +1 came out unstable beside a stable open one, from whose structure it wasn't started. So a lower form or spin of it may have been missed, and its energy and levels aren't settled. That charge may be the lowest in mid-gap, so the energy there isn't settled. The hybrid ran only on its structures, so a level beside a charge of +1 isn't settled here either.", "As the Fermi level rises through the gap, the defect's charge seems to go from +3 to +2, then −1. (+3/+2) lies 1.90 eV above the valence-band top and 2.63 eV below the conduction-band bottom. (+2/−1) isn't settled, and came out 2.16 eV above the valence-band top and 2.37 eV below the conduction-band bottom. It takes more than one electron at once (negative U), and there the charge +1 lies 0.18 eV higher and 0 lies 0.28 eV higher.", "Counting from the valence-band top, the study from r²SCAN's energies, in the same gap, has (+3/+2) at 1.82 eV; (+2/−1) at 2.05 eV. Not all of that study's levels are settled.", "At a charge of −1, it has 2 Nb at 1.85 to 1.98 Å, where O had 2 Nb at 1.88 to 2.06 Å. At a charge of +2, with one unpaired electron and 85% of the atoms' spin on one N and one O, it has 1 O at 1.33 Å and 1 Nb at 2.17 Å, where O had 2 Nb at 1.88 to 2.06 Å (of which 1 Nb is now 2.15 Å away), and lies 0.5 Å off the site, and one O atom has moved 1.1 Å towards the defect's site. At a charge of +3, it has 2 O at 1.42 to 1.45 Å, where O had 2 Nb at 1.88 to 2.06 Å (of which 2 Nb are now 2.26 to 2.79 Å away), and lies 1.6 Å off the site.", "No charge more positive than +3 was calculated, though it may reach one, so a level may be missing. Only the nearest neighbours are listed, so longer bonds may be left out."]}, "run_times": {"this_property": ["Our DFT code, r²SCAN single point, 2 runs (36 atoms): 22 s (24 k-points) and 54 s (90 k-points) on 4 vCPUs (Intel Xeon 6975P-C).", "Our DFT code, HSE06 single point (36 atoms, 18 k-points): 1.7 min on 16 vCPUs (AMD EPYC 9R45).", "Our DFT code, r²SCAN single point with band energies (36 atoms, 48 k-points, bands at 4 k-points): 35 s on 4 vCPUs (Intel Xeon 6975P-C).", "Our DFT code, r²SCAN DFPT Γ-point phonons, permittivity and Born charges with their ground state (36 atoms, 24 k-points, further k-points of its own for the field's response): 7 s on one H100 GPU.", "pydefect, finite-size charge corrections, 21 runs: 2 to 4 s each on 4 vCPUs, summing to 52 s.", "Its runs, timed or not, include those on the perfect crystal, and the semilocal search for the defect's structures."]}}